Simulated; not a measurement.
{"formula": "RbMnBr3", "space_group": "P6_3cm", "property": "electronic permittivity and Born charges", "method": {"name": "HSE06 perturbation theory, with the ions held, on the structure from r²SCAN+U+rVV10 (U = 1.7 eV on Mn), in its magnetic order and averaged over that order's domains", "program": "dft", "known_error": "In our tests of HSE06 on 15 magnetic insulators, beside four in which it gave no value or didn't finish, the electronic permittivity was typically 6% from the measured one, and no crystal's mean error was much over 10%, except in two compounds of Eu, whose values were 20 and 51% too high."}, "notes": ["The indices and the reflectance, at normal incidence, hold well below the gap and above the vibrations, and the polarisability is by Clausius and Mossotti's relation. A single permittivity is a mean over directions, and the single index and the reflectance follow from the mean electronic permittivity. The principal indices are listed lowest first, and the birefringence is their spread.", "Tensors have x along a and y in the plane of a and b, and a Born tensor is that of the atom at its site's listed position, with a row for each direction of the field. An element's sites are numbered in the structure's order.", "The structure's stability wasn't tested in HSE06.", "The remaining notes are on the crystal's structure and ground state.", "In our tests on five chlorides and bromides, the gap in r²SCAN with a U was up to 1.5 eV too narrow.", "r²SCAN+U+rVV10 can choose the wrong magnetic order, or give one to a crystal that really has none."], "values": {"electronic_permittivity": 3.17, "refractive_index": 1.78, "principal_refractive_indices": [1.762, 1.762, 1.819], "birefringence": 0.057, "reflectance_below_the_gap": 0.079, "electronic_polarisability_Å3_per_formula_unit": 15.4, "electronic_permittivity_tensor": [[3.1, 0, 0], [0, 3.1, 0], [0, 0, 3.31]], "born_charges_e": [{"site": "Rb", "mean": 1.35, "tensor": [[1.38, 0, -0.07], [0, 1.4, 0], [-0.03, 0, 1.27]]}, {"site": "Mn1", "mean": 2.19, "tensor": [[1.91, 0, 0], [0, 1.91, 0], [0, 0, 2.76]]}, {"site": "Mn2", "mean": 2.18, "tensor": [[1.9, 0.01, 0], [-0.01, 1.9, 0], [0, 0, 2.76]]}, {"site": "Br1", "mean": -1.18, "tensor": [[-1.45, 0, 0.07], [0, -0.76, 0], [0.06, 0, -1.34]]}, {"site": "Br2", "mean": -1.18, "tensor": [[-0.93, -0.29, 0.03], [-0.28, -1.26, 0.04], [0.02, 0.03, -1.35]]}]}, "structure": {"cell": {"a": 12.806, "c": 6.483}, "sites": [["Rb", "6c", 0.3354, 0, 0], ["Mn", "2a", 0, 0, 0.1787], ["Mn", "4b", "1/3", "2/3", 0.2949], ["Br", "6c", 0.1668, 0, 0.4264], ["Br", "12d", 0.1673, 0.499, 0.5464]], "relaxed_in": "r²SCAN+U+rVV10 (U = 1.7 eV on Mn)", "starting_structure": "a calculated one from the Open Quantum Materials Database"}, "ground_state": {"method": "r²SCAN+U+rVV10", "program": "dft", "energy_above_hull_meV_per_atom": 0, "magnetic_order": "antiferromagnetic"}, "run_times": {"this_property": ["HSE06 single point (30 atoms, 12 k-points, spin-polarised): 3.7 min on 16 vCPUs (Intel Xeon).", "HSE06 DFPT permittivity and Born charges with their ground state (30 atoms, 12 k-points, further k-points of its own for the field's response, spin-polarised): 19 min on 32 vCPUs (Intel Xeon).", "Together these used 11 vCPU-hours."]}}